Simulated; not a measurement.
{"formula": "Y2Co3NiP4", "space_group": "P-4m2", "property": "Bader charges", "method": {"name": "r²SCAN, with Bader's analysis of the density", "program": "our DFT code", "known_error": "In our tests on over 100 crystals, our DFT code's and VASP's mean charges of an element differed by 0.01 e in the median, and by about 0.3 e at most, in perchlorates, where our DFT code's match a calculation with all the electrons."}, "notes": ["Sites are numbered by element in the order of the structure's list, and are given only where an element's atoms differ by 0.05 e or more.", "A Bader charge is not an oxidation state: in a salt it's usually smaller, and in an alloy it also counts how the atoms share the space.", "Our own script averages the atoms' charges, and gives any maximum of the density on a bond between two like atoms of a non-metal or metalloid to those atoms.", "Electrons between the atoms, as in an electride, count as an atom's unless the density has a maximum there.", "The remaining notes are on the crystal's structure and ground state.", "r²SCAN puts the magnetic metals Cr, Fe and Co too low in energy beside many of their compounds, so one that has been made can seem unstable, most of all where that element is among its competing phases.", "r²SCAN can give a metal moments that are too large, or that the real one lacks, and can choose the wrong order."], "structure": {"cell": {"a": 3.913, "c": 9.052}, "sites": [["Y", "2g", 0, 0.5, 0.2559], ["Co", "1a", 0, 0, 0], ["Co", "2g", 0, 0.5, 0.6116], ["Ni", "1b", 0.5, 0.5, 0], ["P", "1c", 0.5, 0.5, 0.5], ["P", "1d", 0, 0, 0.5], ["P", "2g", 0, 0.5, 0.8612]], "relaxed_in": "r²SCAN", "starting_structure": "a calculated one from the Alexandria database"}, "values": {"mean_charges_e": {"Y": 1.75, "Co": -0.11, "Ni": -0.07, "P": -0.77}, "charges_of_unlike_sites_e": {"Co1": 0.06, "Co2": -0.2, "P1": -0.56, "P2": -0.56, "P3": -0.99}, "mean_basin_volumes_Å3": {"Y": 13.6, "Co": 11.6, "Ni": 12.2, "P": 16.1}}, "ground_state": {"method": "r²SCAN", "program": "our DFT code", "energy_above_hull_meV_per_atom": 22, "magnetic_order": "antiferromagnetic"}, "run_times": {"this_property": ["Our DFT code, r²SCAN single point with Bader charges (20 atoms, 324 k-points, spin-polarised): 1.7 min on 16 vCPUs (AMD EPYC)."]}}